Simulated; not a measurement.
{"formula": "Ti6CuP2", "space_group": "P-62m", "property": "relaxed structure and formation energy", "method": {"name": "r²SCAN", "program": "dft", "known_error": "On compounds other than oxides and halides in our tests, it missed measured formation enthalpies by 0.06 eV per atom and volumes by 1.6% on average. Its competing phases and elements may have used any of our builds. Put on one zero, their energies agreed within 0.13 meV per atom in nine of ten, but about one magnetic run in fifty ended in another state."}, "notes": ["A learned potential took the relaxation's first steps, and DFT finished it. No distortion of lower symmetry was looked for, except any that an order of spins or orbitals brings, so the crystal may be unstable against one.", "The hull is built from a list of measured and predicted phases of these elements, in the same method. Most of those were relaxed by a learned potential and then loosely by DFT, which in a few left the potential's cell as it was.", "In our tests the cohesive energies of 22 transition metals missed by 0.4 eV per atom on average, and a compound carries its elements' errors in proportion.", "The states at the Fermi level are averaged over about 0.1 eV.", "A label such as Ti1 counts that element's sites, in the structure's order.", "The formation energy is relative to ω-Ti (lower in r²SCAN than its usual form), fcc Cu and black P (measured enthalpies usually start from red P or else from white P, which lies higher).", "Our list of phases has no other structure of this formula, so none was compared."], "values": {"formation_energy_eV_per_atom": -0.768, "energy_above_hull_meV_per_atom": 66, "cohesive_energy_eV_per_atom": 5.08, "band_gap_eV": 0.0, "states_at_fermi_level_per_eV_per_atom": 0.7, "unenhanced_sommerfeld_coefficient_mJ_per_K2_per_mol_of_atoms": 1.66, "density_g_per_cm3": 5.09, "volume_Å3_per_atom": 14.95, "magnetic_order": "none", "dimensions_of_bonding": 3, "is_polar": false, "nearest_neighbours_Å": {"Ti–Cu": 2.44, "Ti–P": 2.55}, "neighbours": {"Ti1": "4 P at 2.65 Å, 8 Ti (2 at 2.79, 4 at 2.98 and 2 at 3.39 Å) and 1 Cu at 2.80 Å", "Ti2": "2 Cu at 2.44 Å, 2 P at 2.55 Å and 10 Ti at 2.79 to 3.39 Å", "Cu": "9 Ti (6 at 2.44 and 3 at 2.80 Å)", "P": "9 Ti (3 at 2.55 and 6 at 2.65 Å)"}, "shortest_distances_of_other_pairs_Å": {"Cu–Cu": 3.39}, "lowest_mixture_of_other_formulas": [{"formula": "Ti3P", "space_group": "P4_2/n", "share_of_atoms": 0.667, "formation_energy_eV_per_atom": -0.927, "structure_is_from": "the Materials Project"}, {"formula": "TiCu2", "space_group": "Cmcm", "share_of_atoms": 0.167, "formation_energy_eV_per_atom": -0.129, "structure_is_from": "the Materials Project"}, {"formula": "Ti2P", "space_group": "Pnma", "share_of_atoms": 0.167, "formation_energy_eV_per_atom": -1.165, "structure_is_from": "OQMD"}], "energy_above_that_mixture_meV_per_atom": 66}, "structure": {"cell": {"a": 6.768, "c": 3.393}, "sites": [["Ti", "3f", 0.4142, 0, 0], ["Ti", "3g", 0.7414, 0, 0.5], ["Cu", "1a", 0, 0, 0], ["P", "2d", "1/3", "2/3", 0.5]], "relaxed_in": "r²SCAN", "before_relaxation": {"source": "a calculated one from the Alexandria database", "space_group": "P-62m", "cell": {"a": 6.797, "c": 3.397}, "sites": [["Ti", "3f", 0.4146, 0, 0], ["Ti", "3g", 0.7398, 0, 0.5], ["Cu", "1a", 0, 0, 0], ["P", "2d", "1/3", "2/3", 0.5]]}}, "notes_on_the_results": {"notes": ["Through its 4 P, Ti1 shares edges with 8 Ti, and corners with 16 Ti (Ti–P–Ti 70 to 140°). Through its 2 P, Ti2 shares edges with 2 Ti, and corners with 12 Ti (Ti–P–Ti 70 to 140°). That count leaves out Cu.", "No lower state came from starting with parallel or opposed spins."]}, "run_times": {"relaxation_and_ground_state": ["The learned potential PET-MAD, first guess at the structure, which DFT may not use (9 atoms): 11 s on 4 vCPUs (AMD EPYC).", "r²SCAN single point, 11 runs: from 6 s (9 atoms, 324 k-points, light settings) to 27 s (18 atoms, 162 k-points, spin-polarised, light settings) on 4 vCPUs, summing to 2.3 min.", "r²SCAN single point, 3 runs (18 atoms, spin-polarised, light settings): from 27 s (198 k-points) to 36 s (216 k-points) on 16 vCPUs (AMD EPYC), summing to 96 s.", "r²SCAN relaxation (9 atoms, 396 k-points, 6 steps): 14 s on 4 vCPUs (AMD EPYC).", "r²SCAN single point with band energies (9 atoms, 432 k-points, bands at 158 k-points): 8 s on 16 vCPUs (AMD EPYC).", "Together these used 38 vCPU-minutes."]}}